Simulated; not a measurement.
{"formula": "HgZn2Se3", "space_group": "Cc", "property": "point defect", "of": {"defect": "Li on Zn's site", "site": ["Zn", "4a", 0.0034, 0.2545, 0.5056]}, "method": {"name": "HSE06 supercell at one k-point, with the atoms held where r²SCAN+rVV10 left them after a search in PBEsol, and corrected for its size", "program": "VASP 6.6.1, with our DFT code for the band gap and the permittivities, and pydefect 0.10.1 for the correction", "known_error": "Only two deep acceptors' levels were checked, which were 0.06 and 0.13 eV deeper than measured."}, "notes": ["Only the nearest neighbours are listed, so longer bonds may be left out.", "A shallow level's depth isn't the hybrid's own, since the model takes its mass and permittivity from the study in r²SCAN.", "The remaining notes are on the crystal's structure and ground state.", "Without spin–orbit coupling, a narrow gap in r²SCAN+rVV10 of a compound of Sb, Te, Hg or Tl can be too wide as well as too narrow.", "With spin–orbit coupling a gap in r²SCAN+rVV10 is usually too narrow, so it needn't be nearer the real one than the gap without."], "caution": "Some of these results are doubtful; see the notes after them.", "structure": {"cell": {"a": 7.094, "b": 12.335, "c": 7.073, "beta": 109.09}, "sites": [["Hg", "4a", 0, 0.0873, 0], ["Zn", "4a", 0.0025, 0.417, 0.0037], ["Zn", "4a", 0.0034, 0.2545, 0.5056], ["Se", "4a", 0.1055, 0.4184, 0.3698], ["Se", "4a", 0.1379, 0.2629, 0.8726], ["Se", "4a", 0.1405, 0.0947, 0.3961]], "relaxed_in": "r²SCAN+rVV10", "starting_structure": "a calculated one from the Alexandria database"}, "values": {"host_band_gap_eV": 1.44, "stable_charges": [0, -1], "transition_levels": [{"charges": "0/-1", "above_valence_band_eV": 0.04, "below_conduction_band_eV": 1.4, "kind": "shallow acceptor"}]}, "ground_state": {"method": "r²SCAN+rVV10", "program": "our DFT code", "energy_above_hull_meV_per_atom": 15, "magnetic_order": "none"}, "notes_on_the_results": {"notes": ["Charges from +1 to −1 were calculated, in a supercell of 48 atoms whose images lie 10.8 Å apart. There, at one mean-value k-point, away from Γ, VASP relaxed nine defect structures with PBEsol, and then, with r²SCAN+rVV10, the best at each charge that the defect held. A relaxation stops, often at its first step in the second functional, once it is predicted to gain under 4 meV more in the first or 8 meV in the second, and that gain is counted. One that runs out of steps may have up to 50 meV left. The size correction (after Kumagai and Oba) uses a static permittivity of 12.6 to 13.4 by axis. Of two sites it is on the one that is lowest at a charge of −1, by 0.04 eV in PBEsol. Its other charges were started only there, and on another site its levels may differ.", "VASP then ran HSE06 on three of the defect's structures and on the perfect cell, with the atoms held. Those are the states that were stable in r²SCAN or might become so, and the hybrid hasn't tested any other charge. The valence-band top is the perfect cell's highest level, moved by r²SCAN's step from its k-point to the true top, and the gap of 1.4 eV is HSE06's by our DFT code. These values leave out spin–orbit coupling, which narrows the ground state's gap by 0.11 eV.", "As the Fermi level rises through the gap, the defect's charge goes from 0 to −1. (0/−1) is shallow: no deeper state of its hole was found, and a hydrogen-like model with a calculated band mass of 0.45 free-electron masses binds it by roughly 0.037 eV. No positive state was found to be stable in the gap (though the crossing (+1/−1) lies only 0.09 eV inside the valence band).", "Counting from the valence-band top, the study from r²SCAN+rVV10's energies, in the same gap, has (0/−1) shallow, about 0.037 eV from the valence-band top by a hydrogen-like model.", "At a charge of −1, it has 4 Se at 2.47 Å, where Zn had 4 Se at 2.43 to 2.46 Å.", "In HSE06 some of the charge is in a band at a charge of 0, so that state is left out.", "These further numbers aren't settled. A state at a charge of 0 isn't counted, since some of the charge is in a band. If it is counted, then by HSE06's own states, at +1, 0 and −1, (0/−1) lies 0.20 eV above the valence-band top. The energy of so spread a hole depends on the cell. At its one k-point, the perfect crystal's highest filled level lies 0.09 eV below the valence-band top, and the hole gains up to 0.11 eV by exchange with itself."]}, "run_times": {"this_property": ["Our DFT code, r²SCAN single point, 2 runs (12 atoms): 14 s (36 k-points) and 34 s (135 k-points) on 4 vCPUs (AMD EPYC).", "Our DFT code, r²SCAN single point with band energies (12 atoms, 100 k-points, bands at 150 k-points): 22 s on 16 vCPUs (AMD EPYC).", "Our DFT code, r²SCAN single point with band energies, 2 runs (12 atoms): 22 s (4×4×4 k-mesh, bands at 4 k-points) and 26 s (100 k-points, bands at 5 k-points) on 4 vCPUs (AMD EPYC).", "Our DFT code, HSE06 single point (12 atoms, 4×4×4 k-mesh): 2.6 min on 16 vCPUs (AMD EPYC).", "Our DFT code, r²SCAN DFPT Γ-point phonons, permittivity and Born charges with their ground state (12 atoms, 100 k-points, further k-points of its own for the field's response): 3.1 min on 16 vCPUs (AMD EPYC).", "pydefect, finite-size charge corrections, 10 runs: 2 s each on 4 vCPUs, summing to 20 s.", "Its runs, timed or not, include those on the perfect crystal, and the semilocal search for the defect's structures."]}}